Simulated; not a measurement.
{"formula": "RbK3Cd2H8", "space_group": "P-3m1", "property": "orbital make-up of the electronic states", "method": {"name": "r²SCAN, with Löwdin's projections of the states", "program": "our DFT code", "known_error": "In our tests on 61 crystals, our DFT code and VASP agreed within 0.05 eV on a centre and 1 point on a share nine times in ten, but another choice of orbitals often changes a share by 10 to 60% of itself, and typically moves a centre by 0.1 eV, or by 0.3 for an early metal's d and 0.7 for a metal's p."}, "notes": ["Our DFT code projects the states on free atoms' orbitals, made orthogonal by Löwdin's method, and our own script averages over energy, so counts and shares are approximate.", "A shell's centre is the mean energy of the middle 80% of its filled states, over all its element's atoms, and its marks are the means around their 10% and 90% points. Its count includes its share of the bonds, so a formally empty shell has one too.", "In our tests against measurement (in arXiv:1505.05245 and arXiv:2007.11150), r²SCAN put the d states of Zn and Cd 1.6 to 3.2 eV too high.", "The shares of the highest filled and the lowest empty state are means over any states that are degenerate with them. Those within 0.3 eV can differ, since a flatter band nearby can outweigh that state.", "These states are calculated without spin–orbit coupling, which would split Rb 4p.", "The remaining notes are on the crystal's structure and ground state.", "The gap in r²SCAN is typically 20 to 30% too narrow, by our tests."], "caution": "Some of these results are doubtful; see the notes after them.", "structure": {"cell": {"a": 6.066, "c": 9.179}, "sites": [["Rb", "1a", 0, 0, 0], ["K", "1b", 0, 0, 0.5], ["K", "2d", "1/3", "2/3", 0.2445], ["Cd", "2d", "1/3", "2/3", 0.7079], ["H", "2d", "1/3", "2/3", 0.513], ["H", "6i", 0.1696, 0.8304, 0.7724]], "relaxed_in": "r²SCAN", "starting_structure": "a calculated one from the Alexandria database"}, "values": {"filled_shells": {"Rb 4p": {"electrons_per_atom": 6.0, "centre_eV": -10.23, "lower_mark_eV": -10.3, "upper_mark_eV": -10.1}, "K 3p": {"electrons_per_atom": 6.0, "centre_eV": -13.19, "lower_mark_eV": -13.3, "upper_mark_eV": -13.0}, "Cd 4d": {"electrons_per_atom": 10.0, "centre_eV": -6.72, "lower_mark_eV": -6.9, "upper_mark_eV": -6.1}, "H 1s": {"electrons_per_atom": 1.6, "centre_eV": -1.15, "lower_mark_eV": -4.7, "upper_mark_eV": -0.2}}, "shares_within_0.3_eV_of_the_valence_band_top_percent": {"H 1s": 85, "Cd 4d": 6, "the rest": 9}, "shares_within_0.3_eV_of_the_conduction_band_bottom_percent": {"H 1s": 17, "Cd 4d": 1, "the rest": 82}, "shares_of_the_highest_filled_state_percent": {"H 1s": 86, "Cd 4d": 6, "the rest": 8}, "shares_of_the_lowest_empty_state_percent": {"H 1s": 18, "Cd 4d": 1, "the rest": 81}}, "ground_state": {"method": "r²SCAN", "program": "our DFT code", "energy_above_hull_meV_per_atom": 53, "magnetic_order": "none"}, "notes_on_the_results": {"notes": ["Energies are from the valence-band top, and states are counted down to −12 eV, or −17 for Rb 4p, K 3p and Cd 4d. A shell may have gaps between its marks, so its centre is a mean and needn't be a level. Weight in a distant band can pull a mark far out, and the centre too.", "The highest energy at which Rb 4p holds most of the states is −10.10 eV, and the next band begins 3.15 eV above that. The highest energy at which K 3p holds most of the states is −13.00 eV, and the next band begins 2.65 eV above that.", "The rest of the states lies in shells that aren't named, such as most elements' outer s, or in no orbital, as between the atoms. At the conduction-band bottom it is so large that the named shells are a poor description. Most metals' empty p shells aren't projected on, so their neighbours' counts and shares take in part of that weight."]}, "run_times": {"this_property": ["Our DFT code, r²SCAN single point with density of states (14 atoms, 75 k-points, 726-point k-mesh for the density of states): 19 s on 16 vCPUs (Intel Xeon)."]}}